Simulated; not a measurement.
{"formula": "Cs2HgSiTe4", "space_group": "I-42m", "property": "orbital make-up of the electronic states", "method": {"name": "r²SCAN+rVV10, with Löwdin's projections of the states", "program": "our DFT code", "known_error": "In our tests on 61 crystals, our DFT code and VASP agreed within 0.05 eV on a centre and 1 point on a share nine times in ten, but another choice of orbitals often changes a share by 10 to 60% of itself, and typically moves a centre by 0.1 eV, or by 0.3 for an early metal's d and 0.7 for a metal's p."}, "notes": ["Our DFT code projects the states on free atoms' orbitals, made orthogonal by Löwdin's method, and our own script averages over energy, so counts and shares are approximate.", "A shell's centre is the mean energy of the middle 80% of its filled states, over all its element's atoms, and its marks are the means around their 10% and 90% points. Its count includes its share of the bonds, so a formally empty shell has one too.", "Energies are from the valence-band top, and states are counted down to −17 eV. A shell may have gaps between its marks, so its centre is a mean and needn't be a level. Weight in a distant band can pull a mark far out, and the centre too.", "The shares of the highest filled and the lowest empty state are means over any states that are degenerate with them. Those within 0.3 eV can differ, since a flatter band nearby can outweigh that state.", "The empty d shell of Cs isn't projected on, so the other atoms' shares take in part of that weight.", "These states are calculated without spin–orbit coupling, which would split Cs 5p, Hg 5d and Te 5p.", "The remaining notes are on the crystal's structure and ground state.", "Without spin–orbit coupling, a narrow gap in r²SCAN+rVV10 of a compound of Sb, Te, Hg or Tl can be too wide as well as too narrow.", "With spin–orbit coupling a gap in r²SCAN+rVV10 is usually too narrow, so it needn't be nearer the real one than the gap without."], "caution": "Some of these results are doubtful; see the notes after them.", "values": {"filled_shells": {"Cs 5p": {"electrons_per_atom": 6.0, "centre_eV": -8.4, "lower_mark_eV": -9.1, "upper_mark_eV": -7.9}, "Hg 5d": {"electrons_per_atom": 10.0, "centre_eV": -6.4, "lower_mark_eV": -6.6, "upper_mark_eV": -5.9}, "Si 3p": {"electrons_per_atom": 2.5, "centre_eV": null, "lower_mark_eV": null, "upper_mark_eV": -2.5}, "Te 5s": {"electrons_per_atom": 1.8, "centre_eV": -10.31, "lower_mark_eV": -11.7, "upper_mark_eV": -5.9}, "Te 5p": {"electrons_per_atom": 4.7, "centre_eV": -1.56, "lower_mark_eV": -4.5, "upper_mark_eV": -0.3}}, "shares_within_0.3_eV_of_the_valence_band_top_percent": {"Te 5p": 92, "Hg 5d": 3, "Si 3p": 1, "the rest": 4}, "shares_within_0.3_eV_of_the_conduction_band_bottom_percent": {"Te 5p": 49, "Si 3p": 2, "the rest": 49}, "shares_of_the_highest_filled_state_percent": {"Te 5p": 94, "Hg 5d": 2, "the rest": 3}, "shares_of_the_lowest_empty_state_percent": {"Te 5p": 49, "the rest": 51}}, "structure": {"cell": {"a": 9.019, "c": 7.376}, "sites": [["Cs", "4c", 0, 0.5, 0], ["Hg", "2a", 0, 0, 0], ["Si", "2b", 0, 0, 0.5], ["Te", "8i", 0.1556, 0.1556, 0.283]], "relaxed_in": "r²SCAN+rVV10", "starting_structure": "a calculated one, made by putting other elements into a structure from the Materials Project or the Crystallography Open Database and relaxing it with the learned potential PET-OMat"}, "ground_state": {"method": "r²SCAN+rVV10", "program": "our DFT code", "energy_above_hull_meV_per_atom": 6, "magnetic_order": "none"}, "notes_on_the_results": {"notes": ["Part of Si 3p lies far down, among the s bands, which pull its lower mark down to −10.6 eV, and can pull its centre too, which comes out at −4.50 eV, so neither is given as a value.", "The highest energy at which Cs 5p holds most of the states is −7.63 eV, and the next band begins 0.80 eV above that.", "The rest of the states lies in shells that aren't named, such as most elements' outer s, or in no orbital, as between the atoms. At the conduction-band bottom it is so large that the named shells are a poor description. Most metals' empty p shells aren't projected on, so their neighbours' counts and shares take in part of that weight."]}, "run_times": {"this_property": ["Our DFT code, r²SCAN+rVV10 single point with density of states (8 atoms, 5×5×5 k-mesh, 10×10×10 k-mesh for the density of states): 32 s on 16 vCPUs (Intel Xeon)."]}}